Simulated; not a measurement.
{"formula": "SrRhPdGa2", "space_group": "P4/nmm", "property": "relaxed structure and formation energy", "method": {"name": "r²SCAN", "program": "dft", "known_error": "On alloys and other crystals with few anions or none in our tests, it missed measured formation enthalpies by 0.05 eV per atom and volumes by 1.5% on average. Its competing phases and elements may have used any of our builds. Put on one zero, their energies agreed within 0.13 meV per atom in nine of ten, but about one magnetic run in fifty ended in another state."}, "notes": ["A learned potential took the relaxation's first steps, and DFT finished it. No distortion of lower symmetry was looked for, except any that an order of spins or orbitals brings, so the crystal may be unstable against one.", "The hull is built from a list of measured and predicted phases of these elements, in the same method. Most of those were relaxed by a learned potential and then loosely by DFT, which in a few left the potential's cell as it was.", "In our tests the cohesive energies of 22 transition metals missed by 0.4 eV per atom on average, and a compound carries its elements' errors in proportion.", "The states at the Fermi level are averaged over about 0.1 eV.", "A label such as Ga1 counts that element's sites, in the structure's order.", "Our list of phases has no other structure of this formula, so none was compared."], "structure": {"origin_choice": 2, "cell": {"a": 4.402, "c": 10.019}, "sites": [["Sr", "2c", 0.25, 0.25, 0.2482], ["Rh", "2c", 0.25, 0.25, 0.6224], ["Pd", "2a", 0.75, 0.25, 0], ["Ga", "2b", 0.75, 0.25, 0.5], ["Ga", "2c", 0.25, 0.25, 0.8721]], "relaxed_in": "r²SCAN", "before_relaxation": {"source": "a calculated one from the Open Quantum Materials Database", "space_group": "P4/nmm", "origin_choice": 2, "cell": {"a": 4.428, "c": 10.178}, "sites": [["Sr", "2c", 0.25, 0.25, 0.2491], ["Rh", "2c", 0.25, 0.25, 0.6243], ["Pd", "2a", 0.75, 0.25, 0], ["Ga", "2b", 0.75, 0.25, 0.5], ["Ga", "2c", 0.25, 0.25, 0.872]]}}, "values": {"formation_energy_eV_per_atom": -0.734, "energy_above_hull_meV_per_atom": 35, "cohesive_energy_eV_per_atom": 4.14, "band_gap_eV": 0.0, "states_at_fermi_level_per_eV_per_atom": 0.5, "unenhanced_sommerfeld_coefficient_mJ_per_K2_per_mol_of_atoms": 1.18, "density_g_per_cm3": 7.46, "volume_Å3_per_atom": 19.42, "magnetic_order": "none", "dimensions_of_bonding": 3, "is_polar": false, "nearest_neighbours_Å": {"Rh–Ga": 2.5, "Pd–Ga": 2.55, "Sr–Pd": 3.32}, "neighbours": {"Sr": "4 Pd at 3.32 Å, 8 Ga (4 at 3.34 and 4 at 3.35 Å) and 4 Rh at 3.37 Å", "Rh": "5 Ga (1 at 2.50 and 4 at 2.52 Å) and 4 Sr at 3.37 Å", "Pd": "4 Ga at 2.55 Å, 4 Pd at 3.11 Å and 4 Sr at 3.32 Å [distorted cuboctahedron]", "Ga1": "4 Rh at 2.52 Å, 4 Ga at 3.11 Å and 4 Sr at 3.35 Å", "Ga2": "1 Rh at 2.50 Å, 4 Pd at 2.55 Å and 4 Sr at 3.34 Å"}, "shortest_distances_of_other_pairs_Å": {"Rh–Rh": 3.96}, "lowest_mixture_of_other_formulas": [{"formula": "SrRh2Ga2", "space_group": "Fddd", "share_of_atoms": 0.5, "formation_energy_eV_per_atom": -0.768, "structure_is_from": "the Materials Project"}, {"formula": "SrPd3Ga2", "space_group": "P6/mmm", "share_of_atoms": 0.4, "formation_energy_eV_per_atom": -0.812, "structure_is_from": "OQMD"}, {"formula": "SrGa2", "space_group": "P6/mmm", "share_of_atoms": 0.1, "formation_energy_eV_per_atom": -0.602, "structure_is_from": "the Materials Project"}], "energy_above_that_mixture_meV_per_atom": 35}, "notes_on_the_results": {"notes": ["The formation energy is relative to fcc Sr (ferromagnetic in r²SCAN, unlike the real metal; the moments lower that metal by about 8 meV per Sr atom), fcc Rh, fcc Pd (ferromagnetic in r²SCAN, unlike the real metal; the moments lower that metal by about 10 meV per Pd atom) and α-Ga.", "No lower state came from starting with parallel or opposed spins."]}, "run_times": {"relaxation_and_ground_state": ["The learned potential PET-MAD, first guess at the structure, which DFT may not use (10 atoms): 10 s on 4 vCPUs (Intel Xeon).", "r²SCAN single point, 8 runs (10 atoms): from 7 s (192 k-points, light settings) to 28 s (192 k-points, spin-polarised, light settings) on 4 vCPUs, summing to 97 s.", "r²SCAN single point, 4 runs (20 atoms, spin-polarised, light settings): from 11 s (98 k-points) to 21 s (96 k-points) on 16 vCPUs, summing to 60 s.", "r²SCAN relaxation (10 atoms, 196 k-points, 4 steps): 14 s on 4 vCPUs (AMD EPYC).", "r²SCAN relaxation (10 atoms, 486 k-points, 5 steps): 12 s on 16 vCPUs (AMD EPYC).", "r²SCAN single point with band energies (10 atoms, 256 k-points, bands at 126 k-points): 8 s on 16 vCPUs (AMD EPYC).", "Together these used 29 vCPU-minutes."]}}